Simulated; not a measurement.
{"material": "amorphous Si₃₈Al₃₁Hf₃₁ oxide", "family": "amorphous high-κ oxides", "design": {"base": "Hf", "second": "Si", "second_percent": 38, "third": "Al", "third_percent": 31, "fourth": null, "fourth_percent": 0, "nitrogen": 0}, "nominal_atomic_percent": {"Al": 10.9, "Hf": 10.9, "O": 64.85, "Si": 13.36}, "method": "One cell of this glass, which learned potentials quenched from the melt and DFT then relaxed. One cell's values scatter about the glass's. Springs kept the hot anions from pairing. So fast a quench leaves more disorder than a real glass has, and the composition may really crystallise or unmix. VASP then calculated the cells in r²SCAN+rVV10 at one k-point, without spin. A cell counts as relaxed if no force is over 0.15 eV/Å. A learned potential proposes how the ions follow a strain or a field, and directions in which it slides are pinned. That can leave one cell's modulus a fifth too high. The moduli are Voigt's averages, an upper bound. Neighbours are counted within 1.32 times the cation's usual distance to its three nearest anions, and their means are over the cations. The mean bond length averages each kind of bond's median. The formation energy is from the elements' crystals and molecules, whose runs had their own cutoff and k-meshes, with no correction. The electrons' responses are plain r²SCAN's. The spectrum is of independent electrons on a finer mesh, with the empty bands raised by HSE06's shift. Tauc's line is fitted where α is 30,000 to 200,000 per cm, and no gap is given where it ends well below the cells' lowest transitions. The index is at 633 nm, from ε∞ in a finite field, with that spectrum's dispersion.", "check_against_measurements": {"summary": "Against measurements on dense films and bulk glasses of oxides and oxynitrides, this method's mean error, and its root-mean-square error in a change, were: density 1% low and 5% (45 cases); Young's modulus 18% low and 21% (29 cases); index 1% high and 3% (34 cases); dielectric constant κ 3% low and 37% (76 cases); Tauc gap 13% low and 23% (31 cases, and 1 with no value). Over amorphous materials of all sorts, they were 1% high and 2% for 50 bond lengths, and 1% high and 13% for 53 coordination numbers. No formation energy or thermal conductivity was compared.", "properties": {"density": {"bar": "met", "least_change_taken_as_resolved": "12%"}, "Young's modulus": {"bar": "missed, with an error in a change of 21% (23% among films), against a bar of 11% and 64% for predicting no change", "least_change_taken_as_resolved": "26%"}, "refractive index": {"bar": "missed, with an error in a change of 4.1% among films, against a bar of 3.5% and 19% for predicting no change", "least_change_taken_as_resolved": "7%"}, "dielectric constant κ": {"bar": "missed, with an error in a change of 37% (45% among films), against a bar of 15% and 90% for predicting no change", "least_change_taken_as_resolved": "57%"}, "Tauc gap": {"bar": "missed, with an error in a change of 23%, against a bar of 9% and 39% for predicting no change", "least_change_taken_as_resolved": "26%"}, "mean bond length": {"bar": "missed, with an error in a change of 2.7% among films, against a bar of 2% and 22% for predicting no change", "least_change_taken_as_resolved": "4%"}, "mean coordination number": {"bar": "missed, with an error in a change of 13% (15% among films), against a bar of 10% and 69% for predicting no change", "least_change_taken_as_resolved": "17%"}}}, "atoms_in_the_cell": {"Al": 10, "Hf": 11, "O": 65, "Si": 14}, "density_g_per_cm3": 4.884, "youngs_modulus_gpa": 108.023, "mean_coordination": 4.771, "mean_bond_length_angstrom": 1.869, "formation_energy_ev_per_atom": -3.244, "static_dielectric_constant": 8.951, "refractive_index": 1.74, "tauc_gap_ev": 6.129, "bulk_modulus_gpa": 71.741, "shear_modulus_gpa": 43.242, "electronic_dielectric_constant": 2.97, "hse06_gap_between_levels_at_gamma_ev": 5.632, "failures": [], "structure_from_the_learned_potential": {"cubic_cell_side_angstrom": 10.809, "positions_angstrom": {"Al": [[9.906, 2.781, 6.02], [6.863, 3.762, 5.229], [8.299, 6.764, 7.748], [6.497, 9.339, 7.601], [2.405, 3.394, 1.987], [10.132, 4.315, 3.399], [4.854, 4.874, 3.252], [8.37, 9.33, 3.735], [9.716, 7.256, 4.877], [0.477, 7.381, 6.92]], "Hf": [[10.388, 9.894, 1.322], [7.69, 8.556, 10.567], [1.186, 7.442, 10.33], [5.805, 2.654, 1.33], [4.836, 9.949, 2.133], [4.692, 6.952, 0.845], [9.99, 6.678, 1.782], [3.744, 7.393, 6.121], [0.336, 1.46, 3.284], [5.474, 2.129, 8.557], [1.575, 9.791, 4.758]], "O": [[8.823, 4.846, 2.278], [10.199, 8.085, 0.377], [8.049, 6.715, 0.935], [7.121, 7.789, 6.8], [2.539, 7.768, 4.371], [4.612, 6.255, 7.494], [3.138, 9.61, 9.129], [7.484, 1.448, 4.758], [0.867, 10.201, 2.946], [3.534, 6.001, 2.527], [9.375, 1.276, 6.655], [7.4, 2.671, 8.628], [0.2, 1.184, 1.117], [0.799, 3.682, 2.71], [10.652, 2.896, 9.928], [0.398, 3.85, 6.389], [1.821, 6.202, 6.548], [0.958, 0.838, 5.055], [2.386, 1.78, 2.823], [8.563, 9.909, 5.364], [8.354, 3.698, 6.408], [4.162, 0.742, 7.702], [0.805, 7.844, 8.509], [8.618, 10.115, 0.512], [4.941, 4.014, 8.938], [1.38, 9.446, 0.193], [2.579, 9.327, 6.57], [5.571, 3.254, 6.411], [0.19, 8.388, 5.451], [2.054, 3.107, 0.35], [1.191, 4.854, 8.672], [9.801, 2.835, 4.252], [3.038, 6.895, 10.607], [7.988, 7.642, 4.369], [4.064, 4.913, 4.875], [8.638, 7.679, 9.097], [2.959, 3.785, 6.94], [5.668, 6.409, 9.984], [9.353, 4.666, 8.688], [1.769, 0.915, 9.847], [5.291, 7.562, 4.864], [3.576, 8.385, 2.098], [6.021, 5.908, 2.247], [10.805, 5.59, 10.801], [9.62, 8.467, 2.805], [1.213, 7.12, 2.014], [5.878, 8.602, 1.03], [9.647, 6.648, 6.589], [6.975, 5.533, 5.354], [3.699, 10.658, 0.702], [4.136, 3.692, 2.059], [4.968, 1.182, 2.708], [6.927, 0.158, 7.071], [9.264, 0.291, 3.102], [6.917, 10.207, 3.099], [7.486, 1.847, 1.989], [3.513, 10.462, 3.969], [6.517, 9.4, 9.29], [7.091, 5.346, 8.077], [4.815, 8.993, 7.143], [10.337, 5.996, 3.854], [6.887, 4.164, 0.589], [6.191, 3.693, 3.61], [3.74, 2.229, 4.952], [5.41, 1.746, 10.454]], "Si": [[1.593, 4.636, 7.103], [2.595, 7.286, 2.825], [8.126, 0.489, 6.036], [5.448, 5.506, 8.667], [6.761, 7.088, 5.314], [7.709, 0.888, 3.204], [10.714, 4.48, 9.599], [2.556, 10.413, 10.406], [0.966, 2.024, 10.724], [3.664, 1.261, 3.693], [7.408, 5.33, 1.535], [4.08, 3.575, 5.794], [8.048, 3.962, 8.016], [3.644, 10.036, 7.655]]}}, "structure_relaxed_by_dft": {"cubic_cell_side_angstrom": 10.762, "positions_angstrom": {"Al": [[9.88, 2.746, 5.999], [6.853, 3.708, 5.192], [8.27, 6.718, 7.7], [6.472, 9.293, 7.56], [2.398, 3.401, 1.961], [10.089, 4.297, 3.399], [4.827, 4.845, 3.236], [8.323, 9.3, 3.721], [9.678, 7.263, 4.813], [0.462, 7.362, 6.878]], "Hf": [[10.346, 9.857, 1.332], [7.674, 8.533, 10.525], [1.171, 7.42, 10.288], [5.795, 2.636, 1.306], [4.834, 9.907, 2.117], [4.674, 6.916, 0.833], [9.944, 6.642, 1.779], [3.718, 7.34, 6.092], [0.351, 1.468, 3.269], [5.493, 2.064, 8.507], [1.579, 9.768, 4.752]], "O": [[8.778, 4.822, 2.283], [10.12, 8.059, 0.381], [8.006, 6.699, 0.949], [7.082, 7.74, 6.768], [2.511, 7.736, 4.351], [4.584, 6.204, 7.461], [3.138, 9.549, 9.103], [7.441, 1.478, 4.755], [0.872, 10.173, 2.942], [3.483, 5.947, 2.51], [9.344, 1.248, 6.644], [7.411, 2.639, 8.611], [0.195, 1.185, 1.111], [0.8, 3.672, 2.706], [10.571, 2.883, 9.869], [0.403, 3.825, 6.362], [1.806, 6.176, 6.51], [0.974, 0.871, 5.047], [2.391, 1.782, 2.787], [8.457, 9.858, 5.368], [8.333, 3.664, 6.377], [4.12, 0.738, 7.66], [0.778, 7.819, 8.468], [8.562, 10.097, 0.562], [4.944, 3.953, 8.905], [1.363, 9.413, 0.195], [2.545, 9.269, 6.557], [5.567, 3.221, 6.386], [0.183, 8.383, 5.425], [2.014, 3.128, 0.33], [1.196, 4.841, 8.646], [9.75, 2.812, 4.234], [3.02, 6.862, 10.56], [7.936, 7.605, 4.33], [4.052, 4.902, 4.865], [8.597, 7.628, 9.055], [2.958, 3.762, 6.933], [5.655, 6.372, 9.939], [9.317, 4.685, 8.64], [1.752, 0.918, 9.782], [5.256, 7.519, 4.828], [3.588, 8.341, 2.105], [5.984, 5.893, 2.252], [10.752, 5.57, 0.01], [9.601, 8.42, 2.846], [1.202, 7.128, 1.973], [5.863, 8.564, 1.006], [9.601, 6.627, 6.526], [6.95, 5.483, 5.321], [3.665, 10.631, 0.714], [4.131, 3.674, 2.017], [4.967, 1.182, 2.688], [6.849, 0.203, 7.068], [9.226, 0.282, 3.124], [6.875, 10.181, 3.092], [7.489, 1.862, 1.973], [3.506, 10.419, 3.96], [6.496, 9.381, 9.248], [7.057, 5.31, 8.029], [4.795, 8.942, 7.101], [10.312, 5.972, 3.836], [6.856, 4.163, 0.567], [6.165, 3.666, 3.577], [3.728, 2.224, 4.928], [5.42, 1.68, 10.406]], "Si": [[1.595, 4.616, 7.078], [2.576, 7.255, 2.807], [8.065, 0.501, 6.036], [5.431, 5.454, 8.627], [6.723, 7.038, 5.282], [7.679, 0.906, 3.196], [10.665, 4.471, 9.562], [2.542, 10.375, 10.359], [0.945, 2.022, 10.662], [3.661, 1.261, 3.668], [7.369, 5.311, 1.539], [4.075, 3.557, 5.784], [8.024, 3.937, 7.983], [3.622, 9.979, 7.622]]}}, "run_times": ["melt and quench on the learned potential PET-MAD-S 1.6 (with VASP's single points, to correct its pressure), 6 runs (97 to 102 atoms): 5,695 to 6,499 s each on 4 vCPUs (AMD EPYC).", "r²SCAN+rVV10 relaxation in VASP, 6 runs (97 to 102 atoms): 207 to 521 s each on 16 vCPUs (AMD EPYC, Intel Xeon).", "r²SCAN response to a field in VASP, 4 runs (97 to 102 atoms): 1,545 to 1,936 s each on 16 vCPUs (AMD EPYC).", "r²SCAN+rVV10 force constants in VASP, 4 runs (97 to 102 atoms): 417 to 661 s each on 16 vCPUs (AMD EPYC, Intel Xeon).", "r²SCAN+rVV10 elastic constants in VASP, 5 runs (97 to 102 atoms): 753 to 1,512 s each on 16 vCPUs (AMD EPYC, Intel Xeon).", "HSE06 levels in VASP, 4 runs (97 to 102 atoms): 109 to 241 s each on 16 vCPUs (AMD EPYC, Intel Xeon).", "r²SCAN optical spectrum in VASP, 4 runs (97 to 102 atoms): 536 to 916 s each on 16 vCPUs (AMD EPYC).", "r²SCAN+rVV10 elastic constants in VASP, with no result: 1,730 s on 16 vCPUs (AMD EPYC)."]}